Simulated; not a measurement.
{"formula": "CsCeCuS3", "space_group": "Cmcm", "property": "band gap", "method": {"name": "HSE06, without phonons or spin–orbit coupling, but for the values that name the coupling", "program": "dft", "known_error": "In our three tests on gaps that end in an empty f level, HSE06 without spin–orbit coupling lay 0 to 1.1 eV above the measured optical gap."}, "notes": ["Coordinates of k are in the reciprocal axes of the conventional cell.", "The remaining notes are on the crystal's structure and ground state.", "r²SCAN leaves the 4f electron of trivalent Ce at the Fermi level, which can make an insulator a metal. A partly filled 4f shell has several states in r²SCAN, and a calculation can end in one that is up to 0.1 eV per atom above the lowest."], "caution": "The crystal's structure or ground state is in some doubt; see the notes after the results.", "structure": {"cell": {"a": 4.023, "b": 15.088, "c": 10.41}, "sites": [["Cs", "4c", 0, 0.2606, 0.25], ["Ce", "4a", 0, 0, 0], ["Cu", "4c", 0, 0.5351, 0.25], ["S", "4c", 0, 0.9488, 0.25], ["S", "8f", 0, 0.3852, 0.5625]], "relaxed_in": "r²SCAN+rVV10", "starting_structure": "a calculated one from the Materials Project"}, "values": {"band_gap_eV": 1.81, "gap_type": "indirect", "valence_top_at": "zone-boundary point k = (0, 1, 0)", "conduction_bottom_at": "zone-boundary point k = (0.5, 0.5, 0)", "least_direct_gap_eV": 1.94, "least_direct_gap_at": "zone-boundary point k = (0, 1, 0)", "band_gap_with_spin_orbit_eV": 1.72}, "ground_state": {"method": "r²SCAN+rVV10", "program": "dft", "energy_above_hull_meV_per_atom": 0, "band_gap_eV": 0.85, "magnetic_order": "none"}, "notes_on_the_results": {"notes": ["The gap with spin–orbit coupling is HSE06's, less the 0.09 eV that the coupling takes from the gap in r²SCAN on this structure.", "The remaining notes are on the crystal's structure and ground state.", "Its Ce comes out tetravalent, with no moment, which is doubtful in a compound without N, O, F or Cl: in our tests Ce was trivalent in all 30 such compounds that had a gap and a measured structure, though most of their formulas ask for that. So the real crystal, if it exists, may have moments on Ce, and then a narrower gap or none, whatever the method's usual error."]}, "run_times": {"this_property": ["HSE06 single point with band energies (12 atoms, 81 k-points, bands at 6 k-points): 4.2 min on 16 vCPUs (AMD EPYC).", "r²SCAN single point, 2 runs (12 atoms): 32 s (48 k-points) and 58 s (120 k-points) on 4 vCPUs (AMD EPYC).", "r²SCAN single point with band energies (12 atoms, 80 k-points, bands at 99 k-points): 22 s on 16 vCPUs (AMD EPYC).", "r²SCAN single point with band energies (12 atoms, 80 k-points, bands at 4 k-points): 44 s on 4 vCPUs (AMD EPYC).", "r²SCAN+SOC single point with band energies (12 atoms, 81 k-points, with a search for the band edges over many further k-points): 2.6 min on 16 vCPUs (AMD EPYC).", "Together these used 2.1 vCPU-hours.", "Of these, the runs added for a study of the band edges with spin–orbit coupling (methods run: r²SCAN, r²SCAN+SOC) used 57 vCPU-minutes.", "A calculation may also rest on runs that weren't added for it."]}}